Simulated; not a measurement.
{"formula": "ZrTi2Ni2Pd2As4", "space_group": "Pm", "property": "relaxed structure and formation energy", "method": {"name": "r²SCAN", "program": "dft", "known_error": "On compounds other than oxides and halides in our tests, it missed measured formation enthalpies by 0.06 eV per atom and volumes by 1.6% on average. Its competing phases and elements may have used any of our builds. Put on one zero, their energies agreed within 0.13 meV per atom in nine of ten, but about one magnetic run in fifty ended in another state."}, "notes": ["A learned potential took the relaxation's first steps, and DFT finished it. No distortion of lower symmetry was looked for, except any that an order of spins or orbitals brings, so the crystal may be unstable against one.", "The hull is built from a list of measured and predicted phases of these elements, in the same method. Most of those were relaxed by a learned potential and then loosely by DFT, which in a few left the potential's cell as it was.", "In our tests the cohesive energies of 22 transition metals missed by 0.4 eV per atom on average, and a compound carries its elements' errors in proportion.", "The states at the Fermi level are averaged over about 0.1 eV.", "A label such as Ti1 counts that element's sites, in the structure's order.", "The formation energy is relative to ω-Zr (lower in r²SCAN than its usual form), ω-Ti (lower in r²SCAN than its usual form), ferromagnetic fcc Ni, fcc Pd (ferromagnetic in r²SCAN, unlike the real metal; the moments lower that metal by about 10 meV per Pd atom) and black As (not its usual form).", "Our list of phases has no other structure of this formula, so none was compared."], "structure": {"cell": {"a": 6.371, "b": 3.783, "c": 7.387, "beta": 91.23}, "sites": [["Zr", "1a", 0, 0, 0], ["Ti", "1a", 0.4976, 0, 0.1418], ["Ti", "1b", 0.5599, 0.5, 0.5022], ["Ni", "1a", 0.8919, 0, 0.3705], ["Ni", "1b", 0.1723, 0.5, 0.2664], ["Pd", "1a", 0.3977, 0, 0.7497], ["Pd", "1b", 0.6822, 0.5, 0.8789], ["As", "1a", 0.2707, 0, 0.4318], ["As", "1a", 0.8085, 0, 0.672], ["As", "1b", 0.2882, 0.5, 0.96], ["As", "1b", 0.7862, 0.5, 0.2123]], "relaxed_in": "r²SCAN", "before_relaxation": {"source": "a calculated one from the Open Quantum Materials Database", "space_group": "Pm", "cell": {"a": 6.372, "b": 3.813, "c": 7.447, "beta": 91.17}, "sites": [["Zr", "1a", 0, 0, 0], ["Ti", "1a", 0.4974, 0, 0.1384], ["Ti", "1b", 0.5597, 0.5, 0.4989], ["Ni", "1a", 0.8897, 0, 0.3696], ["Ni", "1b", 0.1748, 0.5, 0.2632], ["Pd", "1a", 0.394, 0, 0.7457], ["Pd", "1b", 0.6817, 0.5, 0.8739], ["As", "1a", 0.2715, 0, 0.4285], ["As", "1a", 0.8118, 0, 0.6711], ["As", "1b", 0.2882, 0.5, 0.9551], ["As", "1b", 0.7844, 0.5, 0.2089]]}}, "values": {"formation_energy_eV_per_atom": -0.78, "energy_above_hull_meV_per_atom": 37, "cohesive_energy_eV_per_atom": 4.78, "band_gap_eV": 0.0, "states_at_fermi_level_per_eV_per_atom": 0.2, "unenhanced_sommerfeld_coefficient_mJ_per_K2_per_mol_of_atoms": 0.47, "density_g_per_cm3": 7.62, "volume_Å3_per_atom": 16.18, "magnetic_order": "none", "dimensions_of_bonding": 3, "is_polar": true, "nearest_neighbours_Å": {"Ni–As": 2.3, "Pd–As": 2.47, "Ti–As": 2.61, "Zr–As": 2.66}, "neighbours": {"Zr": "5 As (2 at 2.66, 1 at 2.69 and 2 at 2.83 Å), 3 Ni (1 at 2.84 and 2 at 2.93 Å), 3 Pd (2 at 2.90 and 1 at 3.17 Å) and 2 Ti at 3.32 and 3.39 Å [1 more As at 3.59 Å]", "Ti1": "5 As (1 at 2.61, 2 at 2.66 and 2 at 2.68 Å), 3 Pd (1 at 2.95 and 2 at 2.97 Å), 3 Ni (2 at 2.97 and 1 at 3.00 Å), 2 Ti at 3.28 Å and 2 Zr at 3.32 and 3.39 Å", "Ti2": "5 As (1 at 2.61, 2 at 2.68 and 2 at 2.75 Å), 3 Pd (2 at 2.84 and 1 at 2.87 Å), 3 Ni (1 at 2.99 and 2 at 3.01 Å) and 2 Ti at 3.28 Å", "Ni1": "4 As (1 at 2.30, 2 at 2.32 and 1 at 2.45 Å), 2 Ni at 2.72 Å, 1 Zr at 2.84 Å and 3 Ti (1 at 3.00 and 2 at 3.01 Å) [NiAs₄ tetrahedron, angles 94 to 115°]", "Ni2": "4 As (2 at 2.33, 1 at 2.40 and 1 at 2.48 Å), 2 Ni at 2.72 Å, 2 Zr at 2.93 Å and 3 Ti (2 at 2.97 and 1 at 2.99 Å) [NiAs₄ tetrahedron, angles 100 to 114°]", "Pd1": "4 As (1 at 2.47, 2 at 2.55 and 1 at 2.69 Å), 2 Pd at 2.77 Å, 3 Ti (2 at 2.84 and 1 at 2.95 Å) and 1 Zr at 3.17 Å [PdAs₄ tetrahedron, angles 96 to 119°]", "Pd2": "4 As (1 at 2.54, 2 at 2.57 and 1 at 2.59 Å), 2 Pd at 2.77 Å, 3 Ti (1 at 2.87 and 2 at 2.97 Å) and 2 Zr at 2.90 Å [PdAs₄ tetrahedron, angles 91 to 120°]", "As1": "3 Ni (2 at 2.33 and 1 at 2.45 Å), 1 Pd at 2.47 Å and 3 Ti (1 at 2.61 and 2 at 2.68 Å)", "As2": "1 Ni at 2.30 Å, 3 Pd (2 at 2.57 and 1 at 2.69 Å), 1 Zr at 2.69 Å and 2 Ti at 2.75 Å", "As3": "1 Ni at 2.40 Å, 3 Pd (2 at 2.55 and 1 at 2.59 Å), 2 Zr at 2.66 Å and 2 Ti at 2.66 Å", "As4": "3 Ni (2 at 2.32 and 1 at 2.48 Å), 1 Pd at 2.54 Å, 3 Ti (1 at 2.61 and 2 at 2.68 Å) and 2 Zr at 2.83 Å"}, "shortest_distances_of_other_pairs_Å": {"Zr–Zr": 3.78}, "lowest_mixture_of_other_formulas": [{"formula": "Ti3Ni4As4", "space_group": "Pm", "share_of_atoms": 0.333, "formation_energy_eV_per_atom": -0.76, "structure_is_from": "OQMD"}, {"formula": "Zr3Pd4As4", "space_group": "Pm", "share_of_atoms": 0.333, "formation_energy_eV_per_atom": -0.934, "structure_is_from": "OQMD"}, {"formula": "Ti3Ni2Pd2As4", "space_group": "Pm", "share_of_atoms": 0.333, "formation_energy_eV_per_atom": -0.757, "structure_is_from": "OQMD"}], "energy_above_that_mixture_meV_per_atom": 37}, "notes_on_the_results": {"notes": ["Through its 5 As, Zr shares edges with 2 Zr, 2 Ti, 3 Ni and 3 Pd, and corners with 8 Ti, 3 Ni and 5 Pd. Through its 5 As, Ti1 shares edges with 2 Zr, 4 Ti, 3 Ni and 3 Pd, and corners with 4 Zr, 5 Ni and 3 Pd. Through its 5 As, Ti2 shares edges with 4 Ti, 3 Ni and 3 Pd, and corners with 4 Zr, 5 Ni and 3 Pd. Through its 4 As, Ni1 shares edges with 1 Zr, 3 Ti and 2 Ni, and corners with 3 Zr, 5 Ti, 2 Ni (Ni–As–Ni 110°) and 6 Pd. Through its 4 As, Ni2 shares edges with 2 Zr, 3 Ti and 2 Ni, and corners with 5 Ti, 2 Ni (Ni–As–Ni 109°) and 6 Pd. Through its 4 As, Pd1 shares edges with 1 Zr, 3 Ti and 2 Pd, and corners with 3 Zr, 3 Ti, 6 Ni and 2 Pd (Pd–As–Pd 96°). Through its 4 As, Pd2 shares edges with 2 Zr, 3 Ti and 2 Pd, and corners with 2 Zr, 3 Ti, 6 Ni and 2 Pd (Pd–As–Pd 95°).", "No lower state came from starting with parallel or opposed spins."]}, "run_times": {"relaxation_and_ground_state": ["The learned potential PET-OMat, first guess at the structure, which DFT may not use (11 atoms): 8 s on 4 vCPUs (AMD EPYC).", "r²SCAN single point, 4 runs (11 atoms): from 35 s to 55 s (both of those: 192 k-points, light settings) on 4 vCPUs (Intel Xeon), summing to 3.2 min.", "r²SCAN single point, 9 runs: from 7 s (11 atoms, 192 k-points, spin-polarised, light settings) to 1.8 min (22 atoms, 96 k-points, spin-polarised, light settings) on 16 vCPUs, summing to 5.1 min.", "r²SCAN relaxation (11 atoms, 210 k-points, 6 steps): 47 s on 16 vCPUs (Intel Xeon).", "r²SCAN single point with band energies (11 atoms, 252 k-points, bands at 343 k-points): 14 s on 16 vCPUs (AMD EPYC).", "Together these used 1.9 vCPU-hours."]}}